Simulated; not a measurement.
{"material": "amorphous Mg₀.₆Hf₀.₄O₁.₄ on SiGe", "family": "amorphous insulators on silicon, germanium and other cubic channels", "design": {"channel": "SiGe", "host": "Mg", "guest": "Hf", "share": 0.4, "nitrogen": 0}, "what": "one cell of amorphous Mg₀.₆Hf₀.₄O₁.₄", "formula": "Hf19Mg28O66", "method": "Quenched from the melt with the learned potential PET-MAD, which also gave the vibrations, and relaxed with its cell in r²SCAN (our DFT code). The gap with vibrations is from one snapshot, so its difference from the gap at rest is noisy. A gap is at Γ. It passes over one filled level for every 20 anions, and up to as many empty ones that are spread over fewer than ten atoms. The optical permittivity is from r²SCAN in VASP.", "check_against_measurements": {"summary": "This method failed its check, against internal photoemission from one group on 12 channels and photoemission from seven groups on silicon. Between channels, a change in the insulator's conduction edge over the channel's valence edge was 0.68 eV off (root mean square), where 0.5 was allowed and predicting no change gives 0.70. A change of insulator was 0.69 eV off for electrons, against 0.64, and 0.87 for holes, against 0.92. Without silica, both were about twice as far off as predicting no change. Against internal photoemission, the conduction edges of insulators other than silica lay 0.5 eV too low on silicon, on average, and 0.5 eV too high on germanium. Barriers for holes were 0.7 eV too high on average, and Al₂O₃'s and HfO₂'s on silicon 0.9 to 2.3 eV too high. Nine of the alloy channels weren't compared, SiGe among them. The channel's gap, which the barrier for electrons subtracts, is unchecked, as are the density, the permittivity and the bonds.", "properties": {}}, "caveats": ["By our own rule, a cell is partly crystallised if its cations' strongest Bragg peak is over half a perfect crystal's. Glassy ones have 0.15 to 0.4 of it, and some lie between.", "The hybrid's gaps of these glasses can miss those of real films by about 2 eV either way. Silica's is 9.9 eV against a measured 8.9 (Afanas'ev and Stesmans, 2000)."], "quench_ps": 14.4, "partly_crystallised": false, "density_g_cm3": 6.096, "optical_permittivity_zz": 3.383, "gap_ev": {"r2scan": 4.32, "hse06": 5.305, "dielectric_dependent_pbe0": 6.466, "dielectric_dependent_pbe0_with_vibrations": 6.249}, "cations": {"Hf": {"anions_around": 6.053, "median_bond_angstrom": 2.09}, "Mg": {"anions_around": 4.714, "median_bond_angstrom": 2.01}}, "largest_force_left_ev_angstrom": 0.024, "structure_from_learned_potential": {"lattice_angstrom": [[11.154, 0.0, 0.0], [0.0, 11.154, 0.0], [0.0, 0.0, 11.154]], "sites_fractional": [["Mg", 0.3204, 0.4437, 0.9295], ["Hf", 0.6426, 0.7572, 0.7044], ["Hf", 0.3243, 0.1481, 0.2276], ["Hf", 0.8263, 0.4174, 0.0924], ["Mg", 0.1101, 0.0529, 0.7683], ["O", 0.6573, 0.6589, 0.3143], ["O", 0.4172, 0.5799, 0.894], ["O", 0.3239, 0.5333, 0.5613], ["Mg", 0.2137, 0.6308, 0.1599], ["Mg", 0.1915, 0.307, 0.7538], ["O", 0.5957, 0.495, 0.5355], ["O", 0.6241, 0.0507, 0.0728], ["Hf", 0.7792, 0.7811, 0.3757], ["O", 0.4411, 0.2536, 0.5863], ["O", 0.0146, 0.652, 0.8883], ["O", 0.0094, 0.7126, 0.6207], ["O", 0.6823, 0.9249, 0.7533], ["O", 0.8148, 0.0888, 0.8664], ["O", 0.8364, 0.406, 0.5515], ["Hf", 0.1462, 0.7806, 0.8939], ["O", 0.4536, 0.8872, 0.8671], ["Mg", 0.5849, 0.2264, 0.3074], ["Hf", 0.4166, 0.4421, 0.2116], ["Hf", 0.5875, 0.4978, 0.9487], ["O", 0.1757, 0.2807, 0.5777], ["O", 0.9561, 0.2784, 0.144], ["Mg", 0.0592, 0.8613, 0.5467], ["O", 0.4913, 0.0747, 0.3195], ["O", 0.0425, 0.4704, 0.6697], ["Hf", 0.4826, 0.2841, 0.7687], ["O", 0.4049, 0.9719, 0.5752], ["Mg", 0.6052, 0.9867, 0.9061], ["Mg", 0.6962, 0.732, 0.0378], ["O", 0.2805, 0.1489, 0.7646], ["O", 0.6824, 0.3447, 0.0307], ["O", 0.4594, 0.2584, 0.1751], ["O", 0.022, 0.2477, 0.4117], ["Mg", 0.2941, 0.7467, 0.3701], ["O", 0.5218, 0.5624, 0.1071], ["Mg", 0.552, 0.2129, 0.0273], ["O", 0.8513, 0.6254, 0.4351], ["Mg", 0.6944, 0.4179, 0.6556], ["O", 0.468, 0.7241, 0.6725], ["Mg", 0.8911, 0.2811, 0.3079], ["Mg", 0.9815, 0.5868, 0.3111], ["O", 0.0953, 0.521, 0.4344], ["O", 0.6661, 0.2531, 0.7146], ["O", 0.0053, 0.8941, 0.8077], ["O", 0.5093, 0.132, 0.8675], ["Mg", 0.5069, 0.6978, 0.2403], ["Mg", 0.4149, 0.5538, 0.7156], ["O", 0.357, 0.6113, 0.2731], ["O", 0.8749, 0.1357, 0.5804], ["O", 0.5726, 0.4039, 0.3203], ["O", 0.3585, 0.0354, 0.0931], ["O", 0.9328, 0.3879, 0.9486], ["Hf", 0.0233, 0.8722, 0.2287], ["Mg", 0.0997, 0.0854, 0.4171], ["O", 0.0242, 0.226, 0.7478], ["O", 0.2328, 0.6888, 0.7542], ["O", 0.0327, 0.5398, 0.1394], ["O", 0.6938, 0.9336, 0.3189], ["O", 0.1204, 0.0205, 0.2547], ["O", 0.268, 0.7336, 0.0202], ["O", 0.823, 0.8096, 0.9544], ["Mg", 0.9343, 0.2204, 0.8936], ["Mg", 0.1769, 0.3592, 0.4187], ["O", 0.6106, 0.6886, 0.8873], ["Hf", 0.1039, 0.3811, 0.0758], ["Mg", 0.3525, 0.0396, 0.9007], ["Hf", 0.3027, 0.1373, 0.5774], ["O", 0.3325, 0.3686, 0.3502], ["O", 0.469, 0.3532, 0.9527], ["O", 0.6545, 0.0584, 0.5348], ["O", 0.2273, 0.7752, 0.5318], ["O", 0.1371, 0.0186, 0.5829], ["O", 0.9355, 0.9096, 0.408], ["Hf", 0.7034, 0.5066, 0.3959], ["Mg", 0.7483, 0.0467, 0.1894], ["Hf", 0.7374, 0.0963, 0.6904], ["Mg", 0.023, 0.4877, 0.8397], ["O", 0.7826, 0.6465, 0.7026], ["O", 0.2672, 0.4668, 0.1022], ["O", 0.7563, 0.1749, 0.3095], ["Mg", 0.9114, 0.7446, 0.776], ["O", 0.7728, 0.5749, 0.0337], ["O", 0.8837, 0.7445, 0.2218], ["O", 0.136, 0.743, 0.2804], ["O", 0.2666, 0.1366, 0.401], ["O", 0.5469, 0.803, 0.1015], ["O", 0.5749, 0.4547, 0.7723], ["Hf", 0.5397, 0.9474, 0.4448], ["Hf", 0.9818, 0.2923, 0.5877], ["Hf", 0.4434, 0.7411, 0.9652], ["Mg", 0.5028, 0.9595, 0.1723], ["O", 0.2351, 0.9207, 0.8128], ["O", 0.833, 0.4419, 0.2758], ["O", 0.0486, 0.0955, 0.9525], ["O", 0.1554, 0.3923, 0.9069], ["O", 0.3408, 0.3956, 0.7592], ["O", 0.444, 0.8369, 0.3357], ["Hf", 0.9166, 0.9619, 0.9547], ["Hf", 0.328, 0.8351, 0.6761], ["O", 0.0468, 0.8345, 0.0479], ["O", 0.9064, 0.0047, 0.136], ["Hf", 0.1624, 0.5975, 0.5862], ["Mg", 0.0521, 0.123, 0.1276], ["Mg", 0.8011, 0.0547, 0.4343], ["Mg", 0.4382, 0.4146, 0.4903], ["Mg", 0.9036, 0.5724, 0.5903], ["Mg", 0.9318, 0.6797, 0.0471], ["O", 0.6627, 0.8099, 0.5231], ["O", 0.1892, 0.2394, 0.1491]]}, "structure_after_r2scan": {"lattice_angstrom": [[11.279, 0.126, 0.009], [0.126, 11.083, 0.034], [0.009, 0.034, 11.175]], "sites_fractional": [["Mg", 0.3191, 0.4463, 0.9298], ["Hf", 0.6382, 0.7602, 0.7081], ["Hf", 0.3304, 0.1531, 0.2303], ["Hf", 0.8236, 0.4149, 0.0891], ["Mg", 0.1108, 0.0531, 0.7707], ["O", 0.6583, 0.6638, 0.3114], ["O", 0.4152, 0.5815, 0.8899], ["O", 0.3204, 0.5361, 0.5617], ["Mg", 0.2139, 0.6322, 0.1628], ["Mg", 0.1903, 0.31, 0.7528], ["O", 0.593, 0.468, 0.5156], ["O", 0.6253, 0.0535, 0.0754], ["Hf", 0.7807, 0.7812, 0.3795], ["O", 0.4372, 0.2486, 0.59], ["O", 0.0146, 0.6532, 0.8894], ["O", 0.0061, 0.7121, 0.6184], ["O", 0.6813, 0.9259, 0.7583], ["O", 0.821, 0.092, 0.8653], ["O", 0.8394, 0.4028, 0.5658], ["Hf", 0.1455, 0.779, 0.894], ["O", 0.4536, 0.885, 0.8714], ["Mg", 0.5886, 0.2307, 0.2995], ["Hf", 0.4217, 0.448, 0.2087], ["Hf", 0.5849, 0.4974, 0.9395], ["O", 0.1767, 0.2824, 0.5763], ["O", 0.9587, 0.2787, 0.141], ["Mg", 0.0562, 0.863, 0.5477], ["O", 0.4943, 0.0817, 0.3238], ["O", 0.0454, 0.4709, 0.6703], ["Hf", 0.4782, 0.2809, 0.77], ["O", 0.4036, 0.9696, 0.5753], ["Mg", 0.599, 0.9839, 0.9115], ["Mg", 0.6953, 0.7316, 0.0355], ["O", 0.2783, 0.148, 0.7648], ["O", 0.6832, 0.3465, 0.0212], ["O", 0.4591, 0.2607, 0.1699], ["O", 0.0213, 0.2455, 0.4121], ["Mg", 0.2982, 0.7525, 0.3695], ["O", 0.5173, 0.5726, 0.095], ["Mg", 0.5539, 0.2149, 0.0254], ["O", 0.8454, 0.619, 0.4385], ["Mg", 0.6861, 0.4027, 0.6458], ["O", 0.4659, 0.7247, 0.6707], ["Mg", 0.8947, 0.277, 0.3041], ["Mg", 0.973, 0.5769, 0.3109], ["O", 0.0964, 0.5155, 0.4286], ["O", 0.6579, 0.2449, 0.7177], ["O", 0.0064, 0.8945, 0.8089], ["O", 0.5018, 0.1303, 0.8733], ["Mg", 0.5091, 0.7034, 0.239], ["Mg", 0.4048, 0.5581, 0.716], ["O", 0.3627, 0.6151, 0.2724], ["O", 0.8761, 0.1345, 0.5841], ["O", 0.5901, 0.4105, 0.284], ["O", 0.3587, 0.0358, 0.0997], ["O", 0.9319, 0.3908, 0.9475], ["Hf", 0.0233, 0.8697, 0.2308], ["Mg", 0.1037, 0.0855, 0.4173], ["O", 0.028, 0.2265, 0.7489], ["O", 0.2295, 0.6872, 0.7521], ["O", 0.0385, 0.5428, 0.1417], ["O", 0.6925, 0.9328, 0.3188], ["O", 0.1145, 0.018, 0.2598], ["O", 0.2675, 0.7327, 0.0199], ["O", 0.8222, 0.8138, 0.9587], ["Mg", 0.9391, 0.2212, 0.8946], ["Mg", 0.1814, 0.3492, 0.4106], ["O", 0.6096, 0.6869, 0.887], ["Hf", 0.1055, 0.3838, 0.0783], ["Mg", 0.3498, 0.0365, 0.9037], ["Hf", 0.3007, 0.1355, 0.5797], ["O", 0.3432, 0.3697, 0.3499], ["O", 0.4696, 0.3559, 0.9497], ["O", 0.658, 0.0556, 0.5371], ["O", 0.2239, 0.7756, 0.5296], ["O", 0.1392, 0.0178, 0.5837], ["O", 0.9302, 0.9067, 0.4123], ["Hf", 0.7023, 0.5065, 0.3842], ["Mg", 0.7494, 0.0443, 0.1905], ["Hf", 0.7405, 0.093, 0.6928], ["Mg", 0.0234, 0.4892, 0.8401], ["O", 0.7814, 0.6549, 0.7059], ["O", 0.2695, 0.4663, 0.1032], ["O", 0.7585, 0.1758, 0.3084], ["Mg", 0.9104, 0.7484, 0.7775], ["O", 0.779, 0.5777, 0.0397], ["O", 0.8887, 0.7407, 0.2291], ["O", 0.1443, 0.7484, 0.2806], ["O", 0.2648, 0.1435, 0.4016], ["O", 0.5481, 0.8077, 0.1002], ["O", 0.5706, 0.4555, 0.7629], ["Hf", 0.5411, 0.9491, 0.4484], ["Hf", 0.9841, 0.2903, 0.5879], ["Hf", 0.4417, 0.7382, 0.9706], ["Mg", 0.5067, 0.9621, 0.1773], ["O", 0.2353, 0.9182, 0.8137], ["O", 0.84, 0.442, 0.2747], ["O", 0.0522, 0.0931, 0.955], ["O", 0.1557, 0.3926, 0.9094], ["O", 0.3378, 0.3964, 0.7597], ["O", 0.4468, 0.8425, 0.3359], ["Hf", 0.9183, 0.9631, 0.9578], ["Hf", 0.3222, 0.8319, 0.6733], ["O", 0.0467, 0.8326, 0.0499], ["O", 0.9073, 0.0063, 0.1372], ["Hf", 0.1561, 0.5951, 0.5791], ["Mg", 0.0562, 0.1223, 0.1295], ["Mg", 0.8016, 0.0563, 0.4366], ["Mg", 0.427, 0.4098, 0.4997], ["Mg", 0.897, 0.5721, 0.5965], ["Mg", 0.9329, 0.6808, 0.0501], ["O", 0.66, 0.809, 0.5251], ["O", 0.1884, 0.2428, 0.1599]]}, "run_times": ["r²SCAN and HSE06 on the channel's crystal in our DFT code (8 atoms): 40 s on 16 vCPUs (AMD EPYC).", "melt, quench and vibrations of the glass with PET-MAD, 6 runs (113 atoms): 3,678 to 3,972 s each on 4 vCPUs (AMD EPYC).", "r²SCAN relaxation of the glass in our DFT code, 6 runs (113 atoms): 161 to 482 s each on 16 vCPUs (AMD EPYC, Intel Xeon).", "levels of the glass in our DFT code, once with HSE06 and twice with dielectric-dependent PBE0, 6 runs (113 atoms): 420 to 601 s each on 16 vCPUs (AMD EPYC).", "melt and quench of the insulator on the channel with PET-MAD, 10 runs (236 atoms): 1,159 to 1,449 s each on 16 vCPUs (AMD EPYC).", "r²SCAN relaxation of the stack in our DFT code, 10 runs (236 atoms): 202 to 686 s each on 16 vCPUs (AMD EPYC, Intel Xeon)."]}